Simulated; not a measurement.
{"formula": "MgRuGe", "space_group": "Pnma", "property": "band gap", "method": {"name": "HSE06, without phonons or spin–orbit coupling", "program": "dft", "known_error": "In our tests HSE06 closed several narrow gaps, of up to 0.3 eV, and an optical one of 0.75 eV. A zero can also be false where the real crystal has a lower symmetry."}, "structure": {"cell": {"a": 6.759, "b": 4.044, "c": 7.142}, "sites": [["Mg", "4c", 0.0117, 0.25, 0.1664], ["Ru", "4c", 0.1525, 0.25, 0.5483], ["Ge", "4c", 0.2936, 0.25, 0.8665]], "relaxed_in": "r²SCAN", "starting_structure": "a calculated one from the Alexandria database"}, "values": {"band_gap_eV": 0.0}, "ground_state": {"method": "r²SCAN", "program": "dft", "energy_above_hull_meV_per_atom": 38, "band_gap_eV": 0.0, "magnetic_order": "none"}, "notes_on_the_results": {"notes": ["The remaining notes are on the crystal's structure and ground state.", "The crystal lies 38 meV per atom above another structure of this formula, one from OQMD in space group P4/nmm."]}, "run_times": {"this_property": ["HSE06 single point with band energies (12 atoms, 108 k-points, bands at 9 k-points): 67 s on 16 vCPUs (Intel Xeon)."]}}